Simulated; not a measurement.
{"formula": "Ba3NiIr2O9", "space_group": "P6_3/mmc", "property": "vacancy", "of": {"defect": "Ba vacancy", "site": ["Ba", "2b", 0, 0, 0.25], "charge": 0}, "method": {"name": "r²SCAN+U (U = 2.4 eV on Ni) supercell, relaxed in a fixed cell", "program": "dft", "known_error": ""}, "notes": ["It is in a ferromagnetic supercell of 90 atoms that repeats every 10.0 Å.", "No start put an electron or a hole on a chosen atom, so a lower state in which one is trapped may have been missed.", "In the compound the chemical potential of Ba is at most its element's, and wherever it is lower, the vacancy costs less by as much.", "An element's sites are numbered in the order in which the structure lists them.", "The values leave out spin–orbit coupling.", "The remaining notes are on the crystal's structure and ground state.", "The magnetic orders were compared without spin–orbit coupling, which is strong on Ir, and can change which is lowest.", "r²SCAN+U can choose the wrong magnetic order, or give one to a crystal that really has none."], "caution": "The crystal's structure or ground state is in some doubt; see the notes after the results.", "values": {"formation_energy_with_its_atom_put_in_its_element_eV": 7.17, "the_same_with_no_atom_moved_eV": 7.94, "element_as": "bcc Ba (space group Im-3m)", "change_of_net_moment_muB": 2.0}, "structure": {"cell": {"a": 5.765, "c": 14.234}, "sites": [["Ba", "2b", 0, 0, 0.25], ["Ba", "4f", "1/3", "2/3", 0.0856], ["Ni", "2a", 0, 0, 0], ["Ir", "4f", "1/3", "2/3", 0.6563], ["O", "6h", 0.5139, 0.0278, 0.25], ["O", "12k", 0.1706, 0.3412, 0.5824]], "relaxed_in": "r²SCAN+U (U = 2.4 eV on Ni)", "starting_structure": "a calculated one from the Materials Project"}, "ground_state": {"method": "r²SCAN+U", "program": "dft", "energy_above_hull_meV_per_atom": 10, "magnetic_order": "ferromagnetic"}, "notes_on_the_results": {"notes": ["Of the sites that DFT relaxed, the cheapest is Ba1.", "Relaxing moves the nearest atoms: 12 O by 0.10 Å outwards on average.", "A learned potential (PET-OMat) gave DFT its first guesses, and found no other low minimum by pushing the atoms around this vacancy. Also relaxed: Ba2, 0.05 eV higher (its largest move is O's 0.10 Å).", "The remaining notes are on the crystal's structure and ground state.", "The Ir ions lie on a symmetry axis and, by a rough count from the net moment, may have their d level partly filled. Uniform strains that split it led to no clearly lower state, but no run started from a Jahn–Teller distortion that alternates from ion to ion. So r²SCAN+U could have missed a gap that needs such a distortion, or an order of the orbitals or charges.", "The crystal comes out as a metal with its U, which suits insulators: a U favours moments, and an order of charges or orbitals that would open a gap can be missed.", "Spin–orbit coupling takes the ground state's density of states at the Fermi level from 0.43 to 0.26 per eV per atom."]}, "run_times": {"this_property": ["The learned potential PET-OMat, relaxations of a supercell with a vacancy (89 atoms, 2 defect positions): 63 s on 16 vCPUs (Intel Xeon).", "r²SCAN+U relaxation in a fixed cell, 3 runs (18 k-points, spin-polarised): from 1.9 min (89 atoms, 8 steps) to 7.4 min (90 atoms, 6 steps) on 16 vCPUs, summing to 13 min.", "r²SCAN+U single point, 5 runs (spin-polarised): from 60 s (89 atoms, 18 k-points) to 15 min (89 atoms, 144 k-points) on 16 vCPUs, summing to 30 min.", "r²SCAN+U single point (30 atoms, 54 k-points, spin-polarised): 57 s on 4 vCPUs (Intel Xeon).", "Together these used 12 vCPU-hours.", "Its runs, timed or not, include those on the perfect crystal, but not any shared ones behind its element's energy."]}}